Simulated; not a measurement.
{"formula": "YRe2", "space_group": "P6_3/mmc", "property": "relaxed structure and formation energy", "method": {"name": "r²SCAN", "program": "dft", "known_error": "On alloys and other crystals with few anions or none in our tests, it missed measured formation enthalpies by 0.05 eV per atom and volumes by 1.5% on average. Its competing phases and elements may have used one too. Put on one zero, their energies agreed within 0.13 meV per atom in nine of ten, but about one magnetic run in fifty ended in another state."}, "notes": ["A learned potential took the relaxation's first steps, and DFT finished it. No distortion of lower symmetry was looked for, except any that an order of spins or orbitals brings, so the crystal may be unstable against one.", "The values with spin–orbit coupling rest on a further run, with no atom moved. All the others leave it out.", "The hull is built from a list of measured and predicted phases of these elements, in the same method. Most of those were relaxed by a learned potential and then loosely by DFT, which in a few left the potential's cell as it was.", "In our tests the cohesive energies of 22 transition metals missed by 0.4 eV per atom on average, and a compound carries its elements' errors in proportion.", "The states at the Fermi level are averaged over about 0.1 eV.", "A label such as Re1 counts that element's sites, in the structure's order.", "The formation energy is relative to hcp Y (ferromagnetic in r²SCAN, unlike the real metal; the moments lower it by about 40 meV per atom) and hcp Re."], "structure": {"cell": {"a": 5.402, "c": 8.816}, "sites": [["Y", "4f", "1/3", "2/3", 0.0619], ["Re", "2a", 0, 0, 0], ["Re", "6h", 0.8293, 0.6586, 0.25]], "relaxed_in": "r²SCAN", "before_relaxation": {"source": "a calculated one from the Materials Project", "space_group": "P6_3/mmc", "cell": {"a": 5.412, "c": 8.821}, "sites": [["Y", "4f", "1/3", "2/3", 0.0625], ["Re", "2a", 0, 0, 0], ["Re", "6h", 0.8291, 0.6582, 0.25]]}}, "values": {"formation_energy_eV_per_atom": -0.228, "energy_above_hull_meV_per_atom": 0, "cohesive_energy_eV_per_atom": 6.63, "band_gap_eV": 0.0, "states_at_fermi_level_per_eV_per_atom": 0.71, "unenhanced_sommerfeld_coefficient_mJ_per_K2_per_mol_of_atoms": 1.67, "density_g_per_cm3": 13.75, "volume_Å3_per_atom": 18.57, "magnetic_order": "none", "formation_energy_with_spin_orbit_eV_per_atom": -0.233, "band_gap_with_spin_orbit_eV": 0.0, "states_at_fermi_level_with_spin_orbit_per_eV_per_atom": 0.69, "dimensions_of_bonding": 3, "is_polar": false, "nearest_neighbours_Å": {"Re–Re": 2.64, "Y–Re": 3.14}, "neighbours": {"Y": "12 Re (3 at 3.14 and 9 at 3.17 Å) and 4 Y (3 at 3.30 and 1 at 3.32 Å)", "Re1": "6 Re at 2.72 Å and 6 Y at 3.17 Å [icosahedron]", "Re2": "6 Re (2 at 2.64, 2 at 2.72 and 2 at 2.77 Å) and 6 Y (2 at 3.14 and 4 at 3.17 Å) [icosahedron]"}, "lowest_mixture_of_other_formulas": [{"formula": "Y5Re24", "space_group": "I-43m", "share_of_atoms": 0.806, "formation_energy_eV_per_atom": -0.067, "structure_is_by_analogy": true}, {"formula": "Y", "share_of_atoms": 0.194}], "energy_above_that_mixture_meV_per_atom": -174}, "measured": ["Measured: band gap 0 eV (C14, a metal, no gap).", "Measured: formation enthalpy -0.4691 eV/atom (298 K).", "Measured: formation enthalpy -32.45 kcal/mol (298 K).", "Measured: formation enthalpy -32.45 kcal/mol, or -0.4691 eV/atom (298 K)."], "notes_on_the_results": {"notes": ["Another structure of this formula, one from Alexandria in space group Fd-3m, lies 26 meV per atom above the crystal.", "The relaxed crystal is itself among the listed phases, one from the Materials Project, and the Materials Project or the COD lists a sample in its space group.", "No lower state came from starting with parallel spins."]}, "run_times": {"relaxation_and_ground_state": ["r²SCAN single point, 5 runs (12 atoms): from 6 s (196 k-points, light settings) to 20 s (196 k-points, spin-polarised, light settings) on 4 vCPUs (Intel Xeon 6975P-C), summing to 65 s.", "r²SCAN relaxation (12 atoms, 245 k-points, 5 steps): 19 s on 16 vCPUs (Intel Xeon).", "r²SCAN relaxation (12 atoms, 486 k-points, 4 steps): 14 s on 4 vCPUs (AMD EPYC 9R45).", "r²SCAN single point with band energies (12 atoms, 320 k-points, bands at 95 k-points): 42 s on 4 vCPUs (Intel Xeon).", "r²SCAN single point with density of states (12 atoms, 108 k-points, 864-point k-mesh for the density of states): 30 s on 4 vCPUs (Intel Xeon Platinum 8259CL).", "r²SCAN+SOC single point with density of states (12 atoms, 108 k-points, 864-point k-mesh for the density of states): 24 s on 16 vCPUs (Intel Xeon).", "Together these used 22 vCPU-minutes."]}}